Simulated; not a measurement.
{"film": "amorphous In–Ga–Zn oxide (In:Ga:Zn = 2:1:2)", "defect": "an oxygen vacancy", "method": "Plane-wave PAW DFT in VASP 6.6.1, with the potentials In_d, Ga_d_GW, Zn, O and H, at 450 eV, in a periodic amorphous cell of about 72 metal atoms, made self-consistent at the one k-point (¼, ¼, ¼). Each run begins with a rough one in PBEsol, which in a charged cell gives a BRMIX warning, as it starts from neutral atoms. Every run is a single point at a structure that r²SCAN relaxed in our DFT code, in a cell that a learned potential had quenched. A defect's structure is a minimum from a search about one site. It needn't be the lowest there, nor its charge the stable one. The cell has one defect for about 100 O, and a uniform background cancels any charge. Its O are matched to the perfect film's by the least movement, which also names any vacant site, and a distance from the defect is from the nearest of that site and its H. r²SCAN and LAK are meta-GGAs, and HSE06 is a screened hybrid. A shift is a core electron's binding energy, as XPS sees it, less its element's mean in the perfect cell. An initial-state shift has no hole, and is that of the depth of r²SCAN's 1s level, for the metals too. A shift with the hole comes from the cost in total energy of taking an electron from one atom's O 1s, In 3d, Ga 2p or Zn 2p shell and out of the cell, while the valence electrons relax, without spin, and the atoms and the other core electrons are held. That cost less the 1s level's depth is set against its mean over eight O, or two atoms of that metal, drawn at random from the perfect cell, and the difference is added to the initial-state shift. A defect's cell is aligned with the perfect one on the levels of the half of the atoms that lie furthest from the defect. The atoms described are any hydroxyl's O, the nearest metal to any H on metal and, where electrons are trapped, the nearby metal or pair of metals whose spheres gain most s electrons in r²SCAN. Beside an H, those must also match the metals that hold the electrons in our DFT code. If that leaves no O or no metal, the most changed one is added, which is that within 4 Å whose 1s level the defect moves most, up or down. In, Ga and Zn count as bonded to O within 2.65, 2.35 and 2.5 Å, and to H within 2.45, 2.2 and 2.25, and H to O within 1.3.", "film's_making": "The film is modelled by 7 cubic, periodic and stoichiometric cells of 161 atoms, with no surface and no hydrogen of their own. A learned potential cooled each from a melt, at 10 K/ps from 1,900 to 700 K, at no pressure. 1 more of this film's cells was dropped for beginning to crystallise. r²SCAN relaxed the cells to zero pressure, though a cube keeps a shear stress of about 1 GPa, and aged them: it put a vacancy (neutral, and +2) or a proton at each O, or a hydride beside each metal atom, relaxed, undid that and relaxed again, and kept any form that was over 0.04 eV lower with no O–O or metal–metal bond. A wider search can still find lower ones. A sputtered or ALD film isn't made so, and its structure may differ.", "known_errors": "An initial-state shift can have the wrong sign beside a defect: in our first 450 or so defects, r²SCAN's hole added 0.4 to 1.0 eV at a hydroxyl, and took 0.3 to 1.0 eV from a metal with trapped electrons, 0.2 ± 0.1 from a hydride's metal and 0.1 ± 0.2 from an O beside a vacancy. Beside a charged defect that was alone, with no free carriers, the shifts would be roughly 0.2 eV higher for each positive charge and lower for each negative one, which can be 100% of them, and that isn't added. The few drawn atoms leave the zero of the shifts with a hole unsure by about 0.04 eV, or 8% of a shift of 0.5 eV. In five defects' cells, a cutoff of 600 eV or four k-points moved r²SCAN's shifts by at most 0.01 eV, or 2% of their mean size. Between gases, such shifts were within about 5% of those of PySCF with all electrons, though each metal had only two or three gases. No larger cell was tried, and no second code has repeated a film.", "lab_check": "Against hydroxyls' measured O 1s shifts in eight crystalline hydroxides and oxyhydroxides, r²SCAN's were 14% (0.16 eV) off on average, mostly too small, which passes our bar of 25%. LAK's and HSE06's were 12% off. In amorphous InGaZnO₄, ZnGa₂O₄ and ZnAl₂O₄, seven separations of O 1s from a metal's line, less the same in that metal's own oxide, were 92% (0.23 eV) off in r²SCAN, which misses that bar, though the sources themselves scatter by 0.1 to 0.3 eV. The shifts of metal–metal bonds in GaSe and InSe had the right sign and were 33% too small, but are too few for a test. No shift at a vacancy or a hydride was checked.", "series": "XPS shifts: oxygen vacancies in amorphous In–Ga–Zn oxide (In:Ga:Zn = 2:1:2)", "cell": {"name": "cell 5, site 126", "atoms_with_no_defect": "In28 Ga14 Zn28 O91", "side_Å": 12.76, "film's_density_g/cm³": 6.03}, "charge": "+2", "metals_about_the_vacant_site_in_the_perfect_film": "In2Ga", "atoms_within_4_Å_of_the_defect_or_described_below,_by_their_numbers_in_this_cell,_xyz_in_Å": "the vacant site: 0.00 0.00 0.00; O 79: 0.88 -0.86 -0.63; Ga 38: 0.16 -1.83 0.76; O 126: -1.34 -1.15 1.57; In 20: 1.37 1.41 1.37; In 7: -0.06 -0.40 -2.41; O 132: 0.63 2.71 0.01; O 118: -1.14 1.79 2.15; O 139: 1.28 1.32 -2.48; Zn 68: 2.92 -0.88 -0.65; O 85: 1.61 -2.01 1.88; Ga 30: -2.98 -1.05 0.77; O 73: 3.20 0.47 0.78; O 150: 0.79 0.32 3.22; Zn 45: -1.27 0.07 3.14; O 133: -3.31 0.68 0.14; O 147: -0.34 -3.42 0.05; O 91: -1.61 0.77 -3.12; Zn 53: -3.00 1.00 -1.81; Ga 31: 1.60 2.88 -1.57; Zn 52: -2.73 2.34 1.09; O 111: -1.21 -2.26 -2.82", "atoms": [{"line": "O 1s of atom 79", "is": "the most changed O within 4 Å", "neighbours_(and_how_many_O_each_metal_has)": "Ga at 1.85 Å (4 O), Zn at 2.04 Å (4 O), In at 2.07 Å (5 O)", "from_the_defect_Å": 1.38, "in_the_perfect_film": "Zn at 2.01 Å (4 O), Ga at 2.17 Å (5 O), In at 2.18 Å (6 O), In at 2.27 Å (6 O)", "moved_from_there_Å": 1.29, "initial-state_shift_in_r²SCAN_eV": 0.9, "of_which_the_change_from_the_perfect_film_eV": 1.06, "shift_with_the_hole_eV": {"r²SCAN": 0.92, "LAK": 0.96, "HSE06": 0.97}}, {"line": "In 3d of atom 20", "is": "the most changed metal within 4 Å", "neighbours": "O at 2.02, 2.11, 2.14 and 2.23 Å; nearest metal Ga at 2.95 Å", "from_the_defect_Å": 2.4, "in_the_perfect_film": "O at 2.05, 2.13, 2.22, 2.22 and 2.29 Å; nearest metal Ga at 3.05 Å", "moved_from_there_Å": 0.28, "initial-state_shift_in_r²SCAN_eV": 1.06, "of_which_the_change_from_the_perfect_film_eV": 0.71, "shift_with_the_hole_eV": {"r²SCAN": 0.97, "LAK": 1.01, "HSE06": 1.04}}], "other_atoms_within_4_Å": {"columns": "the atom (and its neighbours), its distance from the defect in Å, its initial-state shift in r²SCAN, and the change in that from the perfect film, in eV", "rows": ["Ga 38 (4 O, was 5 O) 1.99 0.39 0.46", "O 126 (Ga2Zn) 2.36 0.80 0.81", "In 7 (5 O, was 6 O) 2.44 0.46 0.47", "O 132 (InGaZn) 2.79 0.37 0.58", "O 118 (GaZn2) 3.02 0.32 0.15", "O 139 (In2Ga) 3.09 -0.19 0.21", "Zn 68 (4 O) 3.12 0.19 0.33", "O 85 (InGa2) 3.19 0.70 0.28", "Ga 30 (4 O) 3.25 0.64 0.17", "O 73 (InZn3) 3.33 0.71 0.28", "O 150 (InGa2Zn) 3.33 1.20 0.36", "Zn 45 (4 O) 3.38 0.41 0.28", "O 133 (InGaZn2) 3.38 0.89 0.01", "O 147 (InGa2) 3.43 0.59 0.52", "O 91 (InGaZn) 3.60 0.01 0.28", "Zn 53 (4 O) 3.65 0.29 0.09", "Ga 31 (4 O) 3.65 -0.44 0.17", "Zn 52 (4 O) 3.76 0.28 0.01", "O 111 (InGa2) 3.81 0.70 0.46"]}, "initial-state_shifts_in_r²SCAN_of_the_cell's_90_O": {"mean_change_from_the_perfect_film_of_the_12_within_4_Å_eV": 0.42, "greatest_eV": {"here": 1.24, "at_the_same_sites_in_the_perfect_film": 1.16}, "number_over_+0.8_eV": {"here": 6, "at_the_same_sites_in_the_perfect_film": 4}}, "rough_addition_to_the_shifts_beside_the_defect_if_it_were_alone,_with_no_background_or_free_carriers,_as_a_point_charge_in_the_film's_calculated_static_permittivity_eV": 0.4, "mean_seconds_for_one_hole_on_16_vCPUs,_with_the_last_two_starting_from_r²SCAN's_orbitals": {"the start in PBEsol": 252, "r²SCAN": 426, "LAK": 574, "HSE06": 2627}, "run_times": ["r²SCAN ground state, with core levels and field gradients, in VASP, 2 runs (160 to 161 atoms): 564 to 582 s each on 16 vCPUs (AMD EPYC, Intel Xeon).", "single points with a core hole in r²SCAN, then LAK, then HSE06, in VASP, 2 runs (160 atoms): 3,491 to 4,272 s each on 16 vCPUs (AMD EPYC, Intel Xeon).", "LAK ground state, with core levels and field gradients, in VASP (160 atoms): 772 s on 16 vCPUs (AMD EPYC).", "HSE06 ground state, with core levels and field gradients, in VASP (160 atoms): 2,944 s on 16 vCPUs (AMD EPYC)."]}